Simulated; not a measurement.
{"step": "SiClOC(CH3)(CHC(CH3)(O))* → SiOC(CH3)(CHC(CH3)(O))* + Cl*", "face": "NiSi(010)", "about": "Part of a network of reactions for the thermal atomic layer deposition of NiSi on itself. The slab was cut from the crystal at rev-vdW-DF2's lattice (a = 5.156, b = 3.364, c = 5.600 Å), and is 6.7 Å thick, with its lowest 40% of atoms held and Ni and Si outermost. In rev-vdW-DF2 its surface energy is 16% above that of the lowest face that was tried, (111), at chemical potentials midway between those of the film's equilibria with its two neighbouring solids. In rev-vdW-DF2's tests of this slab with Cl, CO and an adatom, a finer k-mesh than the energies' moved an energy of adsorption by up to 0.01 eV (0.9%), a wider cell (where the site was the same) by 0.05 eV (3.9%), and more held layers by 0.03 eV (2.3%), where the percentages are of those energies' mean size. Large adsorbates in the wide cell also shift the top atoms sideways, by up to 0.5 Å, which those tests don't cover. ", "method": "Plane-wave PAW DFT in our DFT code. rev-vdW-DF2 made the structures and vibrations, from starts that learned potentials proposed, and r²SCAN+rVV10, optB88-vdW and RPBE are single points on those structures. optB88-vdW is close kin to rev-vdW-DF2, so their agreement shows little, and RPBE has no dispersion, so it binds large fragments too weakly. A star marks what is adsorbed. Each fragment is alone in its cell on a clean face, where a film that grows is crowded and rough. Energies are electronic, with no zero-point energy unless they say so. The slab is Ni40Si40, with its lowest 32 atoms held, in a cell of 1.16 nm² by 25 Å, with a dipole correction. Its k-mesh is 2×2 shifted for structures and 3×3 shifted for energies, which are extrapolated from a Gaussian smearing of 0.2 eV. Each energy had a search for lower electronic states. rev-vdW-DF2's also tested for a magnet, and the other methods have spin only where it found one. Wavenumbers are with the slab held still, so by the reduced mass the stretch of a bond to one of its atoms is too low, by up to about half where that atom is much the lighter. Reactants and products are each at their lowest found, and apart, from runs that aren't among those timed here. Atoms count as bonded within 1.22 times the sum of their covalent radii plus 0.1 Å, and hollows of different stacking aren't told apart.", "search": "The learned potential PET-MAD began 18 scans and 40 guesses with the bonds half made, and refined the lowest, which it also tried at 24 other places. Another learned potential climbed from 32 copies of the lowest tops. DFT tried 2 of the lowest paths, and a lower one may exist. Moves between sites and conformers are taken to be faster than the step. One calculator jumped between all these structures, which is the likely cause of any warning on its trajectory's energy.", "known_errors": ["Against 15 barriers of small molecules on Ru, Rh, Ir and NiAl, derived from measurements (three are those of functionals that match molecular beams, one of them RPBE), the mean absolute error was 0.41 eV (46% of the mean size) in rev-vdW-DF2, 0.50 (55%) in r²SCAN+rVV10, 0.35 (39%) in optB88-vdW and 0.16 (18%) in RPBE. On average rev-vdW-DF2 put the 7 from the gas 0.56 eV (77%) too low, the 5 splittings on the surface 0.29 eV (31%) too low and the 3 recombinations 0.28 eV (22%) too high. In rev-vdW-DF2, 29 differences between them of over 0.2 eV (0.87 on average) were 58% off, and 86% had the right sign. So rev-vdW-DF2 missed our pass mark (0.2 eV and 25%, with differences under 50% off and 85% right in sign). RPBE met it. Trends between faces are barely tested. No measured case had a halogen, a precursor or a large ligand, or was on Mo or a silicide.", "A random 162 steps were searched again on PET-MAD alone, about three times as hard and from another seed. In rev-vdW-DF2 its top was over 0.1 eV lower (about 14% of a typical barrier) in 24, and that much higher in 11. Only 10 of the lower ones were converged saddles that lead to the products, and those were at most 0.5 eV lower.", "As a test of the program alone, VASP made r²SCAN+rVV10 single points on the same structures for 1099 steps of smaller fragments without spin. Its barriers differed from our DFT code's by a mean 0.004 eV (0.6% of their mean size), and by at most 0.03."], "outcome": "The top is a saddle that was converged on DFT's forces, with a negative curvature along its mode. DFT relaxations from its two sides gave the structures before and after it. Those could stop at 0.05 eV/Å, so either may be a shelf and no true minimum.", "top_above_the_reactants_eV": {"rev-vdW-DF2": 0.75, "r²SCAN+rVV10": 0.75, "optB88-vdW": 0.69, "RPBE": 0.7, "range": "0.06 eV, 8% of their mean size (0.06 eV without RPBE)"}, "reaction_energy_eV": {"rev-vdW-DF2": 0.29, "r²SCAN+rVV10": 0.31, "optB88-vdW": 0.21, "RPBE": 0.01, "range": "0.30 eV, 146% of their mean size (0.10 eV without RPBE)", "signs": "too near zero to tell"}, "rates": {"about": "By transition-state theory, at kT/h over the highest in free energy of the top and the two sides, with no tunnelling, diffusion or count of equivalent paths. Where two fragments meet, a constant is per site, and is to be multiplied by both coverages. The adsorbate's atoms vibrate harmonically on a rigid slab, with imaginary modes and those under 50 cm⁻¹ raised to that, which understates the entropy of what is loosely bound.", "°C": [200, 300, 400], "forward": {"rev-vdW-DF2_zero_point_change_to_the_top_eV": -0.01, "rev-vdW-DF2_prefactor_over_the_top_at_300_°C_per_s": "1.6e+13", "log10_rate_constant_per_s": {"rev-vdW-DF2": [5.3, 6.7, 7.7], "r²SCAN+rVV10": [5.3, 6.7, 7.7], "optB88-vdW": [5.9, 7.2, 8.1], "RPBE": [5.8, 7.1, 8.0], "range": [0.6, 0.5, 0.4], "range_without_RPBE": [0.6, 0.5, 0.4]}}, "backward": {"rev-vdW-DF2_zero_point_change_to_the_top_eV": -0.01, "rev-vdW-DF2_prefactor_over_the_top_at_300_°C_per_s": "1.5e+12", "log10_rate_constant_per_s": {"rev-vdW-DF2": [7.4, 8.3, 8.8], "r²SCAN+rVV10": [7.5, 8.3, 8.9], "optB88-vdW": [7.1, 8.0, 8.7], "RPBE": [4.9, 6.2, 7.1], "range": [2.6, 2.1, 1.8], "range_without_RPBE": [0.4, 0.3, 0.2]}}}, "in_rev-vdW-DF2": {"apart": {"SiClOC(CH3)(CHC(CH3)(O))*": "C to 1 Ni and 1 Si; O to 1 Si (×2); C to 1 Ni; C to 1 Si; Si to 2 Ni and 2 Si", "SiOC(CH3)(CHC(CH3)(O))*": "C to 1 Si; O to 1 Si; Si to 2 Ni and 2 Si", "Cl*": "Cl to 1 Si"}, "along_the_path": {"before": {"eV_against_the_top_on_the_structures_mesh": -0.1, "parting_Si15–Cl16_Å": 2.11, "bonded": "O to 1 Si; C to 1 Si; Si to 1 Ni and 2 Si"}, "top": {"eV_against_the_top_on_the_structures_mesh": 0.0, "parting_Si15–Cl16_Å": 2.53, "bonded": "O to 1 Si; C to 1 Si; Si to 1 Ni and 2 Si; Cl to 1 Si"}, "after": {"eV_against_the_top_on_the_structures_mesh": -0.07, "parting_Si15–Cl16_Å": 3.35, "bonded": "O to 1 Si; C to 1 Si; Si to 2 Ni and 2 Si; Cl to 1 Si"}}, "at_the_top": {"bonds_to_the_slab_Å": {"O6–Si(s)": [1.7], "C9–Si(s)": [2.04], "Si15–Ni(s)": [2.22], "Si15–Si(s)": [2.33, 2.75], "Cl16–Si(s)": [2.28]}, "own_bonds_Å": {"C1–C5": 1.49, "C5–O6": 1.38, "C5–C7": 1.35, "C7–C9": 1.5, "C9–C10": 1.53, "C9–O14": 1.47, "O14–Si15": 1.66, "Si15–Cl16": 2.53}, "bader_charge_e": -1.57, "bader_charges_e": {"C1": 0.03, "C5": 0.47, "O6": -1.35, "C7": -0.04, "C9": -0.1, "C10": 0.02, "O14": -1.3, "Si15": 1.23, "Cl16": -0.69}, "work_function_eV": {"clean": 5.01, "with_it": 4.64}, "d_band_centre_of_the_bonded_atoms_when_clean_eV": -1.77, "largest_move_of_a_slab_atom_Å": 0.22, "wavenumbers_cm-1": "30i 66 93 107 119 152 168 179 193 215 223 252 266 279 334 355 370 424 493 501 570 619 759 791 841 889 917 991 1005 1019 1052 1142 1144 1261 1339 1352 1398 1411 1415 1426 1597 2879 2926 2958 2996 3013 3036 3078", "structure_Å": "C1 0.00 0.00 2.99; H2 -0.51 -0.84 3.48; H3 -0.68 0.45 2.24; H4 0.22 0.78 3.73; C5 1.27 -0.43 2.34; O6 1.95 0.56 1.65; C7 1.84 -1.66 2.47; H8 1.31 -2.41 3.06; C9 3.25 -1.98 2.09; C10 4.27 -1.11 2.83; H11 5.29 -1.42 2.57; H12 4.12 -1.24 3.92; H13 4.14 -0.04 2.58; O14 3.54 -3.35 2.53; Si15 3.48 -4.42 1.26; Cl16 2.78 -6.69 2.11; Si(s) 1.52 0.87 0.04; Si(s) 3.65 -1.71 0.11; Si(s) 3.66 -6.87 0.02; Si(s) 1.52 -4.17 0.02; Ni(s) 5.12 -5.12 -0.07"}}, "run_times": ["a search for a fragment's poses with the learned potential PET-MAD (96 atoms): 652 s on 16 vCPUs (Intel Xeon).", "a search for a step's saddles with the learned potential PET-MAD (96 atoms): 1,725 s on 16 vCPUs (Intel Xeon).", "rev-vdW-DF2 search for a saddle and its ends in our DFT code, with the learned potential PET-MAD choosing the steps (96 atoms): 2,305 s on 16 vCPUs (Intel Xeon).", "rev-vdW-DF2 relaxation of a slab in our DFT code (80 atoms): 40 s on 16 vCPUs (Intel Xeon).", "rev-vdW-DF2 single point on a slab in our DFT code, with a search for lower electronic states, 3 runs (80 to 96 atoms): 38 to 545 s each on 16 vCPUs (AMD EPYC, Intel Xeon).", "r²SCAN+rVV10 single point on a slab in our DFT code, with a search for lower electronic states, 2 runs (80 to 96 atoms): 175 to 477 s each on 16 vCPUs (AMD EPYC, Intel Xeon).", "optB88-vdW single point on a slab in our DFT code, with a search for lower electronic states, 2 runs (80 to 96 atoms): 35 to 85 s each on 16 vCPUs (AMD EPYC).", "RPBE single point on a slab in our DFT code, with a search for lower electronic states, 2 runs (80 to 96 atoms): 28 to 53 s each on 16 vCPUs (AMD EPYC, Intel Xeon).", "searches for saddles and their ends with a learned potential, and not DFT (96 atoms): 23 s on one shared H100.", "rev-vdW-DF2 force constants of an adsorbate by finite differences in our DFT code, 3 runs (96 atoms): 408 to 1,232 s each on 16 vCPUs (AMD EPYC, Intel Xeon)."]}